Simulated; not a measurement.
{"material": "HfO2 with Y on 12.5% of the cation sites and compensating vacancies on 3.12% of the O sites, with the dopants in quasi-random arrangement 3, stress-free", "series": ["HfO2 with 4 Y on cation sites and 2 anion vacancies, in a cell of 32 formula units, stress-free: the dopants' arrangement changes", "HfO2 with 4 X on cation sites and 2 anion vacancies, in a cell of 32 formula units, with the dopants in quasi-random arrangement 3, stress-free: the element X changes", "HfO2 with 2n Y on cation sites and n anion vacancies, in a cell of 32 formula units, with the dopants in quasi-random arrangement 3, stress-free: the number n changes"], "method": "Plane-wave PAW DFT in our DFT code, with static nuclei, in a neutral periodic cell of 32 formula units, Hf28Y4O62. Structures were searched with the learned potential PET-MAD, which also proposed the steps, and relaxed on r²SCAN+rVV10's forces at the k-point (¼, ¼, ¼). Values in r²SCAN, PBEsol and LDA are each relaxed again in that functional, on its own lattice, and HSE06's are single points on the r²SCAN+rVV10 structures. Energies, gaps and charges are taken on four k-points that include Γ, after a search for lower electronic states, which also tries spin in the main method, and in the others if the gap is narrow. A gap is between the last filled and the first empty level there, a defect's included. The smooth cutoff is centred at 570 eV, or 510 eV in HSE06. The cell's edges are free and its angles held. The polar phase's long axis is a, its polar and spacer layers alternate along b, and its polar axis is c. Space groups are those of the pure oxides. The starting state was tested for a plateau by relaxing its atoms further, towards 0.001 eV/Å, and then its cell if they moved, and any fall of over 0.5 meV per formula unit was kept. The reversed states and any minimum on a route weren't tested so. The cations are in one fixed quasi-random arrangement. Coordinations are Hoppe's effective ones, with their weighted bond lengths. The dopants' and vacancies' sites aren't searched again in the reversed state, so it can differ in energy. Uniform reversal is a climbing elastic band on which the rows of anions along c are held in step, as is the ions' net shift along a and b. The atoms are otherwise free. A barrier is its top over the starting state. That top wasn't tested for a second unstable direction, so a lower way may lie beside it. The polarisation is half the charge that a reversal moves along c, by Berry phases. Those phases, and the images' and the reversed state's energies, are at (¼, ¼, ¼). The steepest slope is the field along c at which the band's own path would run downhill throughout. Nothing is relaxed in a field, so it only estimates the intrinsic coercive field. Real films switch by nuclei and moving walls, at lower fields. The free path holds no atoms, and its barrier depends on the cell's size. It was searched with PET-MAD, on which its way between the saddles rests. The other methods have only the saddle that is highest in the main one.", "known_errors": ["The checks against measurements give mean differences, for r²SCAN+rVV10 unless another method is named. Our marks were set beforehand. A value's is in brackets, and changes between compositions or stresses have to be within 50% of their size, with 80% going the right way.", "The polarisation by the tetragonal route, against spontaneous ones inferred from Y-doped HfO2 films: 12% off on 3 values (mark 20%). This met our marks.", "That polarisation, against √3 times the remanent one of (111) HfO2 films with Ce, Y or Zr: 2.1 times as large on 5 values (mark 20%); the changes are 46% off; 2 of 2 go the right way. This missed our marks. A remanent value counts only the part of a film that is polar and switches.", "The steepest slope of a uniform reversal's energy against its polarisation, on the route where it's least, against the coercive fields along c of (111) HfO2 films with Ce, Y or Zr: 7.7 times as large on 5 values (mark 50%). This missed our marks. Films switch by nuclei and moving walls.", "Barriers have no measured values. Other dopants weren't checked, nor the effects of vacancies or strain.", "VASP's r²SCAN+rVV10 differs by 4% on 22 barriers (of 74 meV per formula unit on average).", "In undoped crystals, on 24 barriers (of 106 meV per formula unit on average), the differences from the RPA are 5% for r²SCAN+rVV10, 7% for r²SCAN, 5% for PBEsol, 9% for LDA and 12% for HSE06.", "The free path is searched twice, the second time harder, and the lower sound one is kept. ", "Our DFT code warns that the Berry phases' mesh is coarse, but 2×2×4 k-points changed 15 polarisations by 0.3% at most.", "Another quasi-random arrangement of the dopants changed 48 uniform barriers by 11% on average, and 37 meV per formula unit at most."], "doubts": ["Some of these results are doubtful; see the notes after them."], "starting_state": {"r²SCAN+rVV10": {"a_b_c_A": [5.237, 5.068, 5.097], "volume_per_cation_site_A3": 33.83, "by_element": {"Y": {"coordination": 6.8, "bond_A": 2.286, "bader_charge_e": 2.25}, "Hf": {"coordination": 6.5, "bond_A": 2.123, "bader_charge_e": 2.72}, "O": {"coordination": 3.3, "bond_A": 2.136, "bader_charge_e": -1.37}}, "mean_anion_shifts_from_fluorite_A": {"tetragonal_along_a": 0.304, "polar_along_c": 0.235, "antipolar_along_c": 0.235}}, "gap_eV": {"r²SCAN+rVV10": 4.27, "HSE06": 5.36}}, "uniform_reversal": {"by the tetragonal structure": {"motion": "The threefold oxygens go back through their fluorite sites, and the same layers end polar.", "no_band_to_a_reversed_state": "In r²SCAN+rVV10 the reversed state distorted past our own limits for counting it as that phase, or changed its variant. It ended 0.31 Å rms from the pure polar phase, with 6 atoms over 0.7 Å from its sites, and 31% of the way to the antipolar phase.", "barrier_to_the_tetragonal_phase_meV_per_formula_unit": {"HSE06": 33.5}, "r²SCAN+rVV10": {"tetragonal_minimum": "yes", "anions'_mean_travel_against_the_cations_A": 0.236, "effective_charge_of_an_anion_over_that_travel_e": -1.97, "images": {"charge_switched_uC_per_cm2": [0.0, 5.8, 13.0, 22.5, 30.0, 37.3, 42.6], "energy_meV_per_formula_unit": [0.0, 10.5, 30.5, 37.0, 32.7, 22.3, 14.3], "largest_force_left_eV_per_A": 0.03}}, "top": {"r²SCAN+rVV10": {"a_b_c_A": [5.194, 5.094, 5.102], "volume_per_cation_site_A3": 33.75, "by_element": {"Y": {"coordination": 7.3, "bond_A": 2.304, "bader_charge_e": 2.26}, "Hf": {"coordination": 6.4, "bond_A": 2.124, "bader_charge_e": 2.73}, "O": {"coordination": 3.3, "bond_A": 2.14, "bader_charge_e": -1.38}}, "mean_anion_shifts_from_fluorite_A": {"tetragonal_along_a": 0.232, "polar_along_c": 0.103, "antipolar_along_c": 0.104}}, "gap_eV": {"r²SCAN+rVV10": 4.4, "HSE06": 5.5}}}, "with the layers changing roles": {"motion": "The spacer layers turn polar as the polar ones turn into spacers. Halfway is the Pbcn structure, or the tetragonal one where the antipolar shift vanishes.", "barrier_meV_per_formula_unit": {"r²SCAN+rVV10": 43.9, "r²SCAN": 44.5, "PBEsol": 40.0, "HSE06": 40.5}, "polarisation_uC_per_cm2": {"r²SCAN+rVV10": 40.8, "r²SCAN": 39.2, "PBEsol": 40.9, "LDA": 42.4}, "steepest_slope_as_a_field_there_and_back_MV_per_cm": {"r²SCAN+rVV10": [11.6, 5.9], "r²SCAN": [11.3, 6.6], "PBEsol": [10.8, 5.2], "LDA": [10.7, 3.3]}, "reversed_state's_energy_meV_per_formula_unit": {"r²SCAN+rVV10": 29.7, "r²SCAN": 27.2, "PBEsol": 28.5, "LDA": 31.4}, "antipolar_shift_near_halfway_A": {"r²SCAN+rVV10": 0.05, "r²SCAN": 0.06, "PBEsol": 0.04, "LDA": 0.05}, "r²SCAN+rVV10": {"anions'_mean_travel_against_the_cations_A": 0.455, "effective_charge_of_an_anion_over_that_travel_e": -1.96, "images": {"charge_switched_uC_per_cm2": [0.0, 0.4, 0.9, 3.3, 7.7, 12.4, 18.0, 25.6, 31.3, 47.3, 62.2, 73.4, 81.6], "energy_meV_per_formula_unit": [0.0, 0.1, 0.2, 2.4, 10.7, 22.1, 33.3, 40.7, 42.0, 39.2, 43.9, 37.7, 29.7], "largest_force_left_eV_per_A": 0.07}}, "top": {"r²SCAN+rVV10": {"a_b_c_A": [5.2, 5.1, 5.088], "volume_per_cation_site_A3": 33.73, "by_element": {"Y": {"coordination": 7.1, "bond_A": 2.299, "bader_charge_e": 2.25}, "Hf": {"coordination": 6.4, "bond_A": 2.126, "bader_charge_e": 2.73}, "O": {"coordination": 3.3, "bond_A": 2.141, "bader_charge_e": -1.38}}, "mean_anion_shifts_from_fluorite_A": {"tetragonal_along_a": 0.242, "polar_along_c": -0.102, "antipolar_along_c": 0.107}}, "gap_eV": {"r²SCAN+rVV10": 4.31, "HSE06": 5.41}}}, "across the cation planes": {"motion": "The threefold oxygens go on through a plane of cations, by the Pbcm structure. That moves charge the opposite way to the other two routes.", "barrier_meV_per_formula_unit": {"r²SCAN+rVV10": 180.8, "r²SCAN": 189.0, "PBEsol": 175.9, "HSE06": 202.9}, "polarisation_uC_per_cm2": {"r²SCAN+rVV10": 69.1, "r²SCAN": 70.0, "PBEsol": 69.0}, "steepest_slope_as_a_field_there_and_back_MV_per_cm": {"r²SCAN+rVV10": [17.3, 18.5], "r²SCAN": [18.1, 19.5], "PBEsol": [17.5, 19.0]}, "reversed_state's_energy_meV_per_formula_unit": {"r²SCAN+rVV10": 42.7, "r²SCAN": 40.3, "PBEsol": 38.2}, "r²SCAN+rVV10": {"anions'_mean_travel_against_the_cations_A": 0.744, "effective_charge_of_an_anion_over_that_travel_e": -2.03, "images": {"charge_switched_uC_per_cm2": [0.0, 7.2, 17.8, 34.8, 55.7, 79.8, 92.8, 105.5, 118.4, 129.9, 138.3], "energy_meV_per_formula_unit": [0.0, 11.6, 49.2, 107.1, 162.3, 180.4, 169.5, 139.2, 91.6, 53.4, 42.7], "largest_force_left_eV_per_A": 0.08}}, "top": {"r²SCAN+rVV10": {"a_b_c_A": [5.265, 5.009, 5.055], "volume_per_cation_site_A3": 33.33, "by_element": {"Y": {"coordination": 6.7, "bond_A": 2.275, "bader_charge_e": 2.24}, "Hf": {"coordination": 6.1, "bond_A": 2.111, "bader_charge_e": 2.71}, "O": {"coordination": 3.1, "bond_A": 2.115, "bader_charge_e": -1.37}}, "mean_anion_shifts_from_fluorite_A": {"tetragonal_along_a": 0.328, "polar_along_c": 0.659, "antipolar_along_c": 0.653}}, "gap_eV": {"r²SCAN+rVV10": 3.98, "HSE06": 5.06}}}}, "easiest_uniform_route": {"r²SCAN+rVV10": "with the layers changing roles", "r²SCAN": "with the layers changing roles", "PBEsol": "with the layers changing roles", "HSE06": "with the layers changing roles"}, "lowest_free_path_found": {"search": "PET-MAD relaxed 8 paths, towards 2 reversed states. The one that was kept, by its r²SCAN+rVV10 top, began as the route with the layers changing roles, taken as a moving front. It has 2 high summits in PET-MAD, of which r²SCAN+rVV10 refined 1.", "barrier_meV_per_formula_unit": {"r²SCAN+rVV10": 38.9, "r²SCAN": 39.0, "PBEsol": 36.0, "LDA": 34.1, "HSE06": 35.1}, "r²SCAN+rVV10": {"barrier_eV_per_cell": 1.24, "barrier_over_the_lowest_uniform_one": 0.89, "rows_of_oxygen_at_the_top": {"under a fifth of the way": 0, "on their way": 8, "over four fifths of the way": 8}}, "top": {"r²SCAN+rVV10": {"a_b_c_A": [5.207, 5.1, 5.094], "volume_per_cation_site_A3": 33.82, "by_element": {"Y": {"coordination": 7.0, "bond_A": 2.297, "bader_charge_e": 2.25}, "Hf": {"coordination": 6.4, "bond_A": 2.124, "bader_charge_e": 2.73}, "O": {"coordination": 3.3, "bond_A": 2.139, "bader_charge_e": -1.38}}, "mean_anion_shifts_from_fluorite_A": {"tetragonal_along_a": 0.258, "polar_along_c": -0.124, "antipolar_along_c": 0.141}}, "gap_eV": {"r²SCAN+rVV10": 4.24, "HSE06": 5.34}}}, "changes": {"from": "HfO2 with Y on 12.5% of the cation sites and compensating vacancies on 3.12% of the O sites, stress-free", "the barrier to uniform reversal with the layers changing roles, in meV per formula unit": {"r²SCAN+rVV10": -5.4, "r²SCAN": -4.3, "PBEsol": -6.2, "HSE06": -5.4, "methods_agree_on_the_sign": "yes"}, "the barrier to uniform reversal across the cation planes, in meV per formula unit": {"r²SCAN+rVV10": -0.9, "r²SCAN": -1.0, "PBEsol": -0.8, "HSE06": -1.2, "methods_agree_on_the_sign": "too close to tell among these, but there is no value in LDA"}, "the barrier on the lowest free path found, in meV per formula unit": {"r²SCAN+rVV10": 3.2, "r²SCAN": 2.9, "PBEsol": 3.1, "LDA": 3.2, "HSE06": 2.5, "methods_agree_on_the_sign": "yes", "note": "The two paths lead to different reversed states, by different routes, which the methods can rank differently. The two paths differ in kind, as only one has its rows in step at its top."}, "the polarisation that reverses across the cation planes, in μC/cm²": {"r²SCAN+rVV10": -1.1, "r²SCAN": -0.5, "PBEsol": -0.9, "methods_agree_on_the_sign": "yes among these, but there is no value in LDA"}}, "r²SCAN+rVV10_structure_at_the_top_with_the_layers_changing_roles": {"cell_A": [[10.4, 0.0, 0.0], [0.0, 10.2, 0.0], [0.0, 0.0, 10.176]], "fractional_positions": {"Y": "0.0055 0.0085 0.0173; 0.2546 0.2418 0.5212; 0.2472 0.4934 0.2740; 0.7462 0.9977 0.7692", "Hf": "0.9987 0.0189 0.5143; 0.9941 0.2663 0.2831; 0.9875 0.2613 0.7843; 0.0133 0.4897 0.0272; 0.0091 0.5000 0.5263; 0.0123 0.7335 0.2476; 0.9789 0.7345 0.7758; 0.2416 0.9947 0.2762; 0.2523 0.0039 0.7776; 0.2625 0.2536 0.0244; 0.2418 0.5004 0.7722; 0.2584 0.7659 0.0207; 0.2628 0.7428 0.5106; 0.5115 0.9993 0.0201; 0.5156 0.0059 0.5116; 0.4935 0.2559 0.2690; 0.4903 0.2533 0.7766; 0.5088 0.4938 0.0246; 0.5015 0.4925 0.5263; 0.4972 0.7516 0.2634; 0.4826 0.7536 0.7720; 0.7472 0.0169 0.2587; 0.7643 0.2642 0.0301; 0.7522 0.2570 0.5281; 0.7425 0.5057 0.2771; 0.7342 0.4986 0.7722; 0.7586 0.7635 0.0280; 0.7436 0.7410 0.5185", "O": "0.1746 0.1102 0.1282; 0.1012 0.1218 0.3721; 0.1504 0.0679 0.6209; 0.1049 0.1273 0.8686; 0.1089 0.3586 0.1466; 0.1267 0.3726 0.4048; 0.1002 0.3794 0.6571; 0.1478 0.3754 0.9033; 0.1479 0.6234 0.1243; 0.0997 0.6218 0.3866; 0.1414 0.6400 0.6352; 0.0741 0.6017 0.8728; 0.1207 0.8664 0.1479; 0.1272 0.8745 0.4114; 0.1404 0.8621 0.8711; 0.4213 0.1481 0.1151; 0.3598 0.1236 0.3687; 0.4084 0.1207 0.6363; 0.3443 0.1468 0.8758; 0.3688 0.3816 0.1424; 0.3975 0.3742 0.3998; 0.3570 0.3839 0.6538; 0.3938 0.3891 0.8977; 0.4082 0.6459 0.1167; 0.3603 0.6380 0.3767; 0.3984 0.6309 0.6267; 0.3238 0.6503 0.8709; 0.3639 0.8895 0.1455; 0.4020 0.8764 0.3956; 0.3308 0.8669 0.6499; 0.3897 0.8905 0.8961; 0.6590 0.1206 0.1193; 0.6055 0.1257 0.3721; 0.6554 0.1146 0.6161; 0.5892 0.1101 0.8733; 0.6165 0.3770 0.1533; 0.6455 0.3799 0.4007; 0.6022 0.3632 0.6461; 0.6436 0.3647 0.9007; 0.6554 0.6228 0.1290; 0.6035 0.6279 0.3838; 0.6481 0.6058 0.6252; 0.5704 0.5990 0.8642; 0.6145 0.8798 0.1506; 0.6754 0.8865 0.3979; 0.5971 0.8605 0.6364; 0.6319 0.8538 0.9007; 0.8977 0.1433 0.1547; 0.8569 0.1196 0.4007; 0.9091 0.1410 0.6426; 0.8521 0.1457 0.8970; 0.8638 0.3927 0.1536; 0.8855 0.3905 0.4019; 0.8484 0.3769 0.6544; 0.8908 0.3922 0.9029; 0.9065 0.6373 0.1145; 0.8513 0.6598 0.3685; 0.8891 0.6234 0.6331; 0.8213 0.6450 0.8730; 0.8658 0.8787 0.1661; 0.8881 0.8711 0.5954; 0.8885 0.8746 0.8874"}}, "notes_on_the_results": {"doubts": ["In LDA, the reversed state of the route across the cation planes distorted past our own limits for counting it as that phase, or changed its variant. It ended 0.30 Å rms from the pure polar phase, with 5 atoms over 0.7 Å from its sites, and 29% of the way to the antipolar phase."]}, "run_times": ["tighter r²SCAN+rVV10 relaxations of the phases in our DFT code, 4 runs (94 atoms): 84 to 144 s each on 8 vCPUs (Intel Xeon).", "one route's r²SCAN+rVV10 relaxations and elastic bands in our DFT code, with starts and steps from PET-MAD, 3 runs (94 atoms): 907 to 3,259 s each on 8 vCPUs (Intel Xeon).", "a search for paths with PET-MAD, and its r²SCAN+rVV10 saddles in our DFT code, 2 runs (94 atoms): 1,124 to 1,454 s each on 16 vCPUs (AMD EPYC).", "r²SCAN+rVV10 single points in our DFT code, with a search for lower electronic states and Bader charges (94 atoms): 4,199 s on 8 vCPUs (Intel Xeon).", "the phases, bands and saddle relaxed again in r²SCAN, in our DFT code, with steps from PET-MAD (94 atoms): 1,313 s on 8 vCPUs (AMD EPYC).", "tighter r²SCAN relaxations of the phases in our DFT code (94 atoms): 695 s on 8 vCPUs (Intel Xeon).", "r²SCAN single points in our DFT code, with a search for lower electronic states (94 atoms): 688 s on 8 vCPUs (AMD EPYC).", "the phases, bands and saddle relaxed again in PBEsol, in our DFT code, with steps from PET-MAD (94 atoms): 1,195 s on 8 vCPUs (AMD EPYC).", "tighter PBEsol relaxations of the phases in our DFT code (94 atoms): 387 s on 8 vCPUs (AMD EPYC).", "PBEsol single points in our DFT code, with a search for lower electronic states (94 atoms): 348 s on 8 vCPUs (Intel Xeon).", "the phases, bands and saddle relaxed again in LDA, in our DFT code, with steps from PET-MAD (94 atoms): 2,173 s on 8 vCPUs (Intel Xeon).", "tighter LDA relaxations of the phases in our DFT code (94 atoms): 559 s on 8 vCPUs (Intel Xeon).", "LDA single points in our DFT code, with a search for lower electronic states (94 atoms): 205 s on 8 vCPUs (Intel Xeon).", "HSE06 single points in our DFT code, with a search for lower electronic states (94 atoms): 3,465 s on 16 vCPUs (Intel Xeon).", "r²SCAN+rVV10 single points in our DFT code, with a search for lower electronic states and Berry phases (94 atoms): 1,660 s on 8 vCPUs (AMD EPYC).", "r²SCAN single points in our DFT code, with a search for lower electronic states and Berry phases (94 atoms): 1,498 s on 8 vCPUs (AMD EPYC).", "PBEsol single points in our DFT code, with a search for lower electronic states and Berry phases (94 atoms): 358 s on 8 vCPUs (AMD EPYC).", "LDA single points in our DFT code, with a search for lower electronic states and Berry phases (94 atoms): 261 s on 8 vCPUs (Intel Xeon)."]}